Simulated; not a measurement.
{"formula": "V4C3", "space_group": "R-3m", "property": "Bader charges", "method": {"name": "r²SCAN, with Bader's analysis of the density", "program": "our DFT code", "known_error": "In our tests on over 100 crystals, our DFT code's and VASP's mean charges of an element differed by 0.01 e in the median, and by about 0.3 e at most, in perchlorates, where our DFT code's match a calculation with all the electrons."}, "notes": ["Sites are numbered by element in the order of the structure's list, and are given only where an element's atoms differ by 0.05 e or more.", "A Bader charge is not an oxidation state: in a salt it's usually smaller, and in an alloy it also counts how the atoms share the space.", "Our own script averages the atoms' charges, and gives any maximum of the density on a bond between two like atoms of a non-metal or metalloid to those atoms.", "Electrons between the atoms, as in an electride, count as an atom's unless the density has a maximum there."], "caution": "The crystal's structure or ground state is in some doubt; see the notes after the results.", "structure": {"cell": {"a": 2.91, "c": 28.016}, "sites": [["V", "6c", 0, 0, 0.1249], ["V", "6c", 0, 0, 0.3773], ["C", "3a", 0, 0, 0], ["C", "6c", 0, 0, 0.2458]], "relaxed_in": "r²SCAN", "starting_structure": "a calculated one from the Alexandria database"}, "values": {"mean_charges_e": {"V": 1.28, "C": -1.71}, "charges_of_unlike_sites_e": {"V1": 0.97, "V2": 1.6, "C1": -1.6, "C2": -1.77}, "mean_basin_volumes_Å3": {"V": 9.2, "C": 10.5}}, "ground_state": {"method": "r²SCAN", "program": "our DFT code", "energy_above_hull_meV_per_atom": 95, "magnetic_order": "none"}, "notes_on_the_results": {"notes": ["The remaining notes are on the crystal's structure and ground state.", "Another structure of this formula, one from Alexandria in space group Cmmm, lies 31 meV per atom below the crystal."]}, "run_times": {"this_property": ["Our DFT code, r²SCAN single point with Bader charges (7 atoms, 1,568 k-points): 14 s on 4 vCPUs (AMD EPYC)."]}}